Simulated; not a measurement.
{"formula": "TlCr2Br6", "space_group": "P-31m", "property": "Bader charges", "method": {"name": "r²SCAN+U+rVV10 (U = 1 eV on Cr), with Bader's analysis of the density", "program": "our DFT code", "known_error": "In our tests on over 100 crystals, our DFT code's and VASP's mean charges of an element differed by 0.01 e in the median, and by about 0.3 e at most, in perchlorates, where our DFT code's match a calculation with all the electrons."}, "notes": ["A Bader charge is not an oxidation state: in a salt it's usually smaller, and in an alloy it also counts how the atoms share the space.", "Our own script averages the atoms' charges, and gives any maximum of the density on a bond between two like atoms of a non-metal or metalloid to those atoms.", "Electrons between the atoms, as in an electride, count as an atom's unless the density has a maximum there.", "The values leave out spin–orbit coupling.", "The remaining notes are on the crystal's structure and ground state.", "r²SCAN+U+rVV10 can choose the wrong magnetic order, or give one to a crystal that really has none."], "caution": "The crystal's structure or ground state is in some doubt; see the notes after the results.", "structure": {"cell": {"a": 6.692, "c": 7.103}, "sites": [["Tl", "1a", 0, 0, 0], ["Cr", "2d", "1/3", "2/3", 0.5], ["Br", "6k", 0.3701, 0, 0.2926]], "relaxed_in": "r²SCAN+U+rVV10 (U = 1 eV on Cr)", "starting_structure": "a calculated one from the Alexandria database"}, "values": {"mean_charges_e": {"Tl": 0.72, "Cr": 1.4, "Br": -0.59}, "mean_basin_volumes_Å3": {"Tl": 32.6, "Cr": 11.1, "Br": 35.9}}, "ground_state": {"method": "r²SCAN+U+rVV10", "program": "our DFT code", "energy_above_hull_meV_per_atom": 57, "magnetic_order": "ferromagnetic", "kind_of_order_is_decided_in_this_method": false}, "notes_on_the_results": {"notes": ["The remaining notes are on the crystal's structure and ground state.", "The magnetic order is undecided, since the lowest states are too close to rank with confidence.", "In its magnetic order, a distortion strains the crystal by up to 1.6% and shifts atoms by up to 0.07 Å, which is averaged out in the structure that is given.", "The crystal comes out as a metal with its U, which suits insulators: a U favours moments, and an order of charges or orbitals that would open a gap can be missed."]}, "run_times": {"this_property": ["Our DFT code, r²SCAN+U+rVV10 single point with Bader charges (9 atoms, 360 k-points, spin-polarised): 44 s on 16 vCPUs (Intel Xeon)."]}}